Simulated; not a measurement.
{"formula": "Ta3RuRh2", "space_group": "P4/mmm", "property": "relaxed structure and formation energy", "method": {"name": "r²SCAN", "program": "dft", "known_error": "On alloys and other crystals with few anions or none in our tests, it missed measured formation enthalpies by 0.05 eV per atom and volumes by 1.5% on average. Its competing phases and elements may have used any of our builds. Put on one zero, their energies agreed within 0.13 meV per atom in nine of ten, but about one magnetic run in fifty ended in another state."}, "notes": ["A learned potential took the relaxation's first steps, and DFT finished it. No distortion of lower symmetry was looked for, except any that an order of spins or orbitals brings, so the crystal may be unstable against one.", "The values with spin–orbit coupling rest on a further run, with no atom moved. All the others leave it out.", "The hull is built from a list of measured and predicted phases of these elements, in the same method. Most of those were relaxed by a learned potential and then loosely by DFT, which in a few left the potential's cell as it was.", "In our tests the cohesive energies of 22 transition metals missed by 0.4 eV per atom on average, and a compound carries its elements' errors in proportion.", "The states at the Fermi level are averaged over about 0.1 eV.", "A label such as Ta1 counts that element's sites, in the structure's order.", "The formation energy is relative to bcc Ta, hcp Ru and fcc Rh.", "Our list of phases has no other structure of this formula, so none was compared."], "values": {"formation_energy_eV_per_atom": -0.418, "energy_above_hull_meV_per_atom": 75, "cohesive_energy_eV_per_atom": 7.26, "band_gap_eV": 0.0, "states_at_fermi_level_per_eV_per_atom": 0.91, "unenhanced_sommerfeld_coefficient_mJ_per_K2_per_mol_of_atoms": 2.14, "density_g_per_cm3": 14.97, "volume_Å3_per_atom": 15.71, "magnetic_order": "none", "formation_energy_with_spin_orbit_eV_per_atom": -0.424, "band_gap_with_spin_orbit_eV": 0.0, "states_at_fermi_level_with_spin_orbit_per_eV_per_atom": 0.9, "dimensions_of_bonding": 3, "is_polar": false, "nearest_neighbours_Å": {"Ta–Ru": 2.72, "Ta–Rh": 2.78}, "neighbours": {"Ta1": "8 Rh at 2.79 Å and 4 Ta at 2.92 Å [cuboctahedron]", "Ta2": "4 Ru at 2.72 Å, 4 Rh at 2.78 Å and 4 Ta at 2.92 Å [cuboctahedron]", "Ru": "8 Ta at 2.72 Å and 4 Ru at 2.92 Å [cuboctahedron]", "Rh": "8 Ta (4 at 2.78 and 4 at 2.79 Å) and 4 Rh at 2.92 Å [cuboctahedron]"}, "shortest_distances_of_other_pairs_Å": {"Ru–Rh": 3.64}, "lowest_mixture_of_other_formulas": [{"formula": "TaRh2", "space_group": "I4_1/amd", "share_of_atoms": 0.4, "formation_energy_eV_per_atom": -0.633, "structure_is_from": "our own calculations"}, {"formula": "TaRu", "space_group": "P2/m", "share_of_atoms": 0.333, "formation_energy_eV_per_atom": -0.429, "structure_is_from": "our own calculations"}, {"formula": "Ta3Rh", "space_group": "Pm-3n", "share_of_atoms": 0.267, "formation_energy_eV_per_atom": -0.364, "structure_is_by_analogy": true}], "energy_above_that_mixture_meV_per_atom": 75}, "structure": {"cell": {"a": 2.921, "c": 11.047}, "sites": [["Ta", "1a", 0, 0, 0], ["Ta", "2g", 0, 0, 0.3394], ["Ru", "1d", 0.5, 0.5, 0.5], ["Rh", "2h", 0.5, 0.5, 0.1704]], "relaxed_in": "r²SCAN", "before_relaxation": {"source": "a calculated one from the Alexandria database", "space_group": "P4/mmm", "cell": {"a": 2.94, "c": 11.144}, "sites": [["Ta", "1a", 0, 0, 0], ["Ta", "2g", 0, 0, 0.339], ["Ru", "1d", 0.5, 0.5, 0.5], ["Rh", "2h", 0.5, 0.5, 0.1704]]}}, "notes_on_the_results": {"notes": ["No lower state came from starting with parallel or opposed spins."]}, "run_times": {"relaxation_and_ground_state": ["The learned potential PET-MAD, first guess at the structure, which DFT may not use (6 atoms): 15 s on 4 vCPUs (Intel Xeon).", "r²SCAN single point, 20 runs: from 5 s (6 atoms, 324 k-points, light settings) to 31 s (12 atoms, 162 k-points, spin-polarised, light settings) on 4 vCPUs (Intel Xeon), summing to 4.0 min.", "r²SCAN relaxation (6 atoms, 392 k-points, 7 steps): 15 s on 4 vCPUs (Intel Xeon).", "r²SCAN relaxation (6 atoms, 864 k-points, 4 steps): 6 s on 16 vCPUs (Intel Xeon).", "r²SCAN single point with band energies (6 atoms, 484 k-points, bands at 207 k-points): 14 s on 4 vCPUs (Intel Xeon).", "r²SCAN single point with density of states (6 atoms, 200 k-points, 1,600-point k-mesh for the density of states): 9 s on 4 vCPUs (Intel Xeon).", "r²SCAN+SOC single point with density of states (6 atoms, 200 k-points, 1,600-point k-mesh for the density of states): 17 s on 16 vCPUs (Intel Xeon).", "Together these used 26 vCPU-minutes."]}}